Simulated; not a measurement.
{"formula": "Cs3MoF8", "space_group": "Cmc2_1", "property": "Bader charges", "method": {"name": "r²SCAN+U (U = 2.7 eV on Mo), with Bader's analysis of the density", "program": "our DFT code", "known_error": "In our tests on over 100 crystals, our DFT code's and VASP's mean charges of an element differed by 0.01 e in the median, and by about 0.3 e at most, in perchlorates, where our DFT code's match a calculation with all the electrons."}, "notes": ["Sites are numbered by element in the order of the structure's list, and are given only where an element's atoms differ by 0.05 e or more.", "A Bader charge is not an oxidation state: in a salt it's usually smaller, and in an alloy it also counts how the atoms share the space.", "Our own script averages the atoms' charges, and gives any maximum of the density on a bond between two like atoms of a non-metal or metalloid to those atoms.", "The remaining notes are on the crystal's structure and ground state.", "The gap in r²SCAN+U may be too narrow, but a U on Mo or W can also open a gap in a crystal that is really a metal.", "r²SCAN+U can choose the wrong magnetic order, or give one to a crystal that really has none.", "A U can give moments to a compound with one d electron that really has none, as it does the metal SrVO₃, and VO₂, whose ions really pair.", "With a U, an order of the d orbitals can distort a crystal far more than it really does."], "caution": "The crystal's structure or ground state is in some doubt; see the notes after the results.", "structure": {"cell": {"a": 9.05, "b": 15.304, "c": 6.938}, "sites": [["Cs", "4a", 0, 0.1611, 0], ["Cs", "8b", 0.2351, 0.0793, 0.495], ["Mo", "4a", 0, 0.3374, 0.5022], ["F", "4a", 0, 0.0012, 0.7432], ["F", "4a", 0, 0.2134, 0.4277], ["F", "4a", 0, 0.3422, 0.2234], ["F", "4a", 0, 0.439, 0.6687], ["F", "8b", 0.136, 0.2867, 0.6881], ["F", "8b", 0.1885, 0.3899, 0.4265]], "relaxed_in": "r²SCAN+U (U = 2.7 eV on Mo)", "starting_structure": "a guess, made by putting other elements into another crystal's structure, and relaxing or resizing it with learned potentials"}, "values": {"mean_charges_e": {"Cs": 0.93, "Mo": 2.98, "F": -0.72}, "charges_of_unlike_sites_e": {"F1": -0.88, "F2": -0.71, "F3": -0.67, "F4": -0.7, "F5": -0.69, "F6": -0.71}, "mean_basin_volumes_Å3": {"Cs": 35.0, "Mo": 9.0, "F": 15.7}}, "ground_state": {"method": "r²SCAN+U", "program": "our DFT code", "energy_above_hull_meV_per_atom": 0, "magnetic_order": "ferromagnetic", "kind_of_order_is_decided_in_this_method": false}, "notes_on_the_results": {"notes": ["The remaining notes are on the crystal's structure and ground state.", "The crystal's relaxation began in space group P6_3mc with 24 atoms in the primitive cell, and didn't keep that symmetry.", "Learned potentials relaxed some other structures of this formula and put them higher, and DFT didn't calculate them, so one may still be lower.", "The magnetic order is undecided, since the lowest states are too close to rank with confidence."]}, "run_times": {"this_property": ["Our DFT code, r²SCAN+U single point with Bader charges (24 atoms, 96 k-points, spin-polarised): 85 s on 16 vCPUs (Intel Xeon)."]}}